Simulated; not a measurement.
{"molecule": "Pt(O2CH)", "what": "How (formato)platinum ionises, takes up an electron and breaks into ions, in the gas", "formula": "CHO2Pt", "ligands": {"O2CH": "formato"}, "about": "Each species is calculated as one molecule in vacuum, in its lowest form found. Molecules are chosen to fill series, and some have never been made.", "series": ["The ions of M(O2CH), in the gas", "The ions of PtX, in the gas", "Ions by the loss of O2CH from M(O2CH), in the gas", "Ions by the loss of X from PtX, in the gas"], "method": {"program": "PySCF 2.15.1, with density fitting. Our own code converges most of its orbitals, by direct minimisation, moves the atoms, and does some of its sums in a faster order.", "structures": "Relaxed in ωB97X-D3(BJ) and def2-TZVP (def2-SVP on C and H past 12 atoms), with core potentials beyond Kr, and with diffuse s and p functions for an anion. Differences of its forces gave the harmonic vibrations. Hirshfeld's charges and spins rest on spherical, spin-restricted Hartree–Fock atoms in their ground configurations, with fractional fillings.", "search": "A neutral's shapes, conformers and spins were searched with the learned potential OrbMol-v2, and then with DFT. Each ion was relaxed in its likely spins, first in def2-SVP, from the neutral's structure, from forms that the potential proposed and, with up to 8 atoms, from stretched and bent ones. It's the lowest form that any start reached, even if its bonds changed. Other isomers weren't searched for, and may lie lower.", "energies": "Differences of single points on those structures, with all electrons and scalar relativity (X2C), in x2c-TZVPPall with diffuse s, p and d functions (on H, x2c-TZVPall with a diffuse s). Each electronic state is the lowest found in ωB97X-D3(BJ), and the other methods start from it. Open shells are unrestricted, and so is a singlet where that was found to lower it. The main method is ωB97M-V, whose VV10 term is added after convergence, and B2GP-PLYP is a double hybrid. Each species has the spin that is lowest in ωB97M-V, unless all three other functionals put another lower. PBE0, and r²SCAN more so, tend to spread a hole or an extra electron too widely, which makes such ions too stable. An anion counts only if it holds its electron, in ωB97M-V and at its own structure, since the energy of one that doesn't depends on the basis.", "CCSD(T)": "On BHandHLYP's determinant of the same state, in x2c-QZVPPall with diffuse s to f functions (on H, x2c-TZVPPall with diffuse s and p). The empty orbitals are cut to the natural ones with fillings over about 10⁻⁴, and MP2 adds the rest. The valence is correlated, with the outer core of groups 1 to 12 and the filled d shell of groups 13 and 14. It isn't extrapolated to a complete basis.", "shared_terms": "Every method's value includes the same spin–orbit shift, from two-component X2C with Boettger's screening, in a split-valence basis, with 30% exact and 70% non-collinear Slater exchange, whose spin part is scaled where a transition metal's spin would otherwise change. In tests that scaling itself lowered a state by up to 0.14 eV (2% of an ionisation energy), and which states had it isn't recorded. The shift can also miss much of a degenerate level's lowering, which matters most in small radicals of heavy metals. Adiabatic values and thresholds are for 0 K, with the same unscaled zero-point energies. Vertical ones have none. An affinity is positive where the anion lies below the neutral.", "neutrals_whose_search_was_refined_in_PBE0-D3(BJ)_in_dft": ["O2CH"]}, "checks_against_measurements": ["On 24 measured vertical ionisation energies of transition metals' compounds (d⁰ and d¹⁰ halides and oxides, metallocenes and two carbonyls), ωB97M-V is off by a mean of 0.22 eV (2.3%), which passes the limit of 5% that was set beforehand, as do its trends. It had no case like this one, so this counts as unchecked.", "On 23 measured adiabatic ionisation energies of transition metals' compounds (small oxides, carbonyls, Cp compounds and three monofluorides), ωB97M-V is off by a mean of 0.22 eV (2.9%), which passes the limit of 5% that was set beforehand, as do its trends. It had no case like this one, so this counts as unchecked.", "On 36 measured adiabatic electron affinities of transition metals' compounds (mostly oxides and carbonyls, with only two halides), ωB97M-V is off by a mean of 0.20 eV (9.8%), which passes the limit of 12% that was set beforehand, as do its trends. It had no case like this one, so this counts as unchecked.", "On 14 measured vertical detachment energies (two thirds of them of metal halides' closed-shell anions), ωB97M-V is off by a mean of 0.13 eV (2.7%), but that is too few to judge. It gave no value for 1 more. Its mean signed error is -2.0%, and its largest is 0.22 eV. Its differences between related molecules are 17% off, and 5 of the 5 that are clearly not zero have the right sign. The other methods' mean errors are PBE0-D3(BJ) 11.1% on 14, r²SCAN-D4 15.0% on 14, B2GP-PLYP-D3(BJ) 5.4% on 14, CCSD(T) 1.2% on 14.", "On 16 measured thresholds of dissociative ionisation (of halomethanes, three hydrides and three carbonyls), ωB97M-V is off by a mean of 0.25 eV (2.1%), which passes the limit of 3% that was set beforehand, as do its trends. It had no case like this one, so this counts as unchecked.", "Vertical affinities and the other thresholds have no check of their own."], "check_of_the_search": "120 of these molecules, of up to 25 atoms, were drawn at random and calculated again from other starts, with twice the search. Of 63 main-group ones, 59 kept their ionisation energies and adiabatic affinity within 0.05 eV (about 0.5% of an ionisation energy), and in 1 a value changed by over 0.2 eV or only one search found the ion. Of 57 with a transition metal, 54 kept their ionisation energies and adiabatic affinity within 0.05 eV (about 0.5% of an ionisation energy), and in none a value changed by over 0.2 eV or only one search found the ion.", "check_in_a_second_code": "Psi4 1.11 repeated ωB97M-V's single points for 56 small molecules drawn at random, from its own first guess and with no search for the electronic state. Of 99 adiabatic ionisation energies and affinities, 88 agree within 0.02 eV (about 0.2% of an ionisation energy, or 1% of an affinity), and 9 differ by over 0.1 eV. In 8 of those Psi4's total energies are the higher, as they would be if it stopped in a higher state. The median difference is 0.3 meV. ", "doubts": ["Some of these results are doubtful; see the notes after them."], "ionisation": {"vertical_ionisation_energy": {"eV": {"ωB97M-V": 9.21, "PBE0-D3(BJ)": 9.19, "r²SCAN-D4": 9.14, "B2GP-PLYP-D3(BJ)": 9.31, "CCSD(T)": 9.15}, "agreement": "They agree on its sign, and span 0.17 eV (2% of ωB97M-V's)."}, "adiabatic_ionisation_energy": {"eV": {"ωB97M-V": 8.56, "PBE0-D3(BJ)": 8.53, "r²SCAN-D4": 8.49, "B2GP-PLYP-D3(BJ)": 8.53, "CCSD(T)": 8.45}, "agreement": "They agree on its sign, and span 0.11 eV (1% of ωB97M-V's).", "of_which_eV": {"zero-point": 0.02, "spin–orbit": -0.12}}, "the_ion's_relaxation_from_the_neutral's_structure_in_ωB97M-V_eV": -0.56, "the_orbital_that_is_emptied_in_ωB97M-V": {"percent_on": {"Pt 5d": 68, "O 2p": 27}, "rms_radius_Å": 1.4, "note": "One of the two states is a broken-symmetry singlet, which can make this orbital too local.", "without_that_electron_it_is_a": "singlet"}}, "attachment": {"vertical_electron_affinity": {"eV": {"ωB97M-V": 1.47, "PBE0-D3(BJ)": 1.62, "r²SCAN-D4": 1.82, "B2GP-PLYP-D3(BJ)": 1.67, "CCSD(T)": 1.73}, "agreement": "They agree on its sign, and span 0.35 eV (24% of ωB97M-V's).", "of_which_eV": {"spin–orbit": 0.02}}, "adiabatic_electron_affinity": {"the_ion_is": "rearranged", "eV": {"ωB97M-V": 2.08, "PBE0-D3(BJ)": 2.24, "r²SCAN-D4": 2.34, "B2GP-PLYP-D3(BJ)": 2.44, "CCSD(T)": 2.42}, "agreement": "They agree on its sign, and span 0.36 eV (17% of ωB97M-V's).", "of_which_eV": {"zero-point": 0.01, "spin–orbit": 0.04}}, "anion's_vertical_detachment_energy": {"the_ion_is": "rearranged", "eV": {"ωB97M-V": 2.54, "PBE0-D3(BJ)": 2.67, "r²SCAN-D4": 2.82, "B2GP-PLYP-D3(BJ)": 2.89, "CCSD(T)": 2.96}, "agreement": "They agree on its sign, and span 0.42 eV (17% of ωB97M-V's).", "of_which_eV": {"spin–orbit": -0.12}}, "the_ion's_relaxation_from_the_neutral's_structure_in_ωB97M-V_eV": -0.57, "the_extra_electron's_orbital_in_the_relaxed_anion_in_ωB97M-V": {"percent_on": {"Pt 6s": 49, "Pt 5d": 44, "O 2p": 4}, "rms_radius_Å": 1.6, "without_that_electron_it_is_a": "doublet"}, "notes": ["Pt(O2CH)⁻ has 1 stretched or broken Pt–O bond (4.02 Å).", "A spectrum is unlikely to show the adiabatic value, since that form is so unlike the neutral, and a barrier may lie between them.", "In the search's def2-SVP, the lowest form with the neutral's bonds is a triplet 0.4 eV higher, which may not be a minimum."]}, "breaking": {"a_threshold_is": "The least energy that an electron has to bring, for two parts at rest in their lowest forms. An ion can appear later than that, since no barrier or rate of breaking is calculated, and attachment happens only at the molecule's resonances, which aren't calculated either. A negative threshold means that the step gives out energy. To break a bond into neutrals or an ion pair, an electron usually has to excite the molecule first, which can take several eV more than the energy given. Only the breaks that are listed were calculated, and another, such as one within a ligand or the loss of H2 or HX, may need less.", "breaks": [{"parts": [{"species": "Pt", "name": "platinum atom", "spins": {"Pt": "triplet", "Pt⁺": "doublet", "Pt⁻": "doublet"}, "in_ωB97M-V_eV": {"adiabatic ionisation energy": 8.66, "adiabatic electron affinity": 1.74}}, {"species": "O2CH", "name": "the neutral radical of the formato ligand", "spins": {"O2CH": "doublet", "O2CH⁺": "singlet", "O2CH⁻": "singlet"}, "in_ωB97M-V_eV": {"adiabatic ionisation energy, to O2CH⁺ (rearranged)": 7.45, "adiabatic electron affinity": 3.5}, "notes": ["O2CH⁺ has 1 stretched or broken C–H bond (1.91 Å) and 1 new O–H contact at a bonding distance (0.99 Å).", "In the search's def2-SVP, the lowest form with the neutral's bonds is a triplet 4.2 eV higher, which may not be a minimum."]}], "thresholds": [{"bond dissociation energy at 0 K": "Pt(O2CH) → Pt + O2CH", "eV": {"ωB97M-V": 3.12, "PBE0-D3(BJ)": 2.92, "r²SCAN-D4": 3.01, "B2GP-PLYP-D3(BJ)": 3.14, "CCSD(T)": 3.18}, "agreement": "They agree on its sign, and span 0.26 eV (8% of ωB97M-V's).", "of_which_eV": {"zero-point": -0.14, "spin–orbit": -0.2}}, {"dissociative ionisation": "e⁻ + Pt(O2CH) → Pt⁺ + O2CH + 2 e⁻", "eV": {"ωB97M-V": 11.79, "PBE0-D3(BJ)": 11.9, "r²SCAN-D4": 12.19, "B2GP-PLYP-D3(BJ)": 12.06, "CCSD(T)": 12.04}, "agreement": "They agree on its sign, and span 0.40 eV (3% of ωB97M-V's).", "of_which_eV": {"zero-point": -0.14, "spin–orbit": -0.31}, "dissociation_energy_of_Pt(O2CH)⁺_into_these_in_ωB97M-V_eV": 3.23}, {"dissociative ionisation": "e⁻ + Pt(O2CH) → Pt + O2CH⁺ (rearranged) + 2 e⁻", "eV": {"ωB97M-V": 10.57, "PBE0-D3(BJ)": 10.57, "r²SCAN-D4": 10.81, "B2GP-PLYP-D3(BJ)": 10.49, "CCSD(T)": 10.6}, "agreement": "They agree on its sign, and span 0.32 eV (3% of ωB97M-V's).", "of_which_eV": {"zero-point": -0.04, "spin–orbit": -0.2}, "dissociation_energy_of_Pt(O2CH)⁺_into_these_in_ωB97M-V_eV": 2.01}, {"dissociative attachment": "e⁻ + Pt(O2CH) → Pt⁻ + O2CH", "eV": {"ωB97M-V": 1.38, "PBE0-D3(BJ)": 1.02, "r²SCAN-D4": 0.93, "B2GP-PLYP-D3(BJ)": 1.17, "CCSD(T)": 1.05}, "agreement": "They agree on its sign, and span 0.45 eV (33% of ωB97M-V's).", "of_which_eV": {"zero-point": -0.14, "spin–orbit": -0.24}, "dissociation_energy_of_Pt(O2CH)⁻_into_these_in_ωB97M-V_eV": 3.46}, {"dissociative attachment": "e⁻ + Pt(O2CH) → Pt + O2CH⁻", "eV": {"ωB97M-V": -0.37, "PBE0-D3(BJ)": -0.42, "r²SCAN-D4": -0.2, "B2GP-PLYP-D3(BJ)": -0.47, "CCSD(T)": -0.4}, "agreement": "They agree on its sign, and span 0.27 eV (73% of ωB97M-V's).", "of_which_eV": {"zero-point": -0.08, "spin–orbit": -0.2}, "dissociation_energy_of_Pt(O2CH)⁻_into_these_in_ωB97M-V_eV": 1.71}, {"ion pair": "e⁻ + Pt(O2CH) → Pt⁺ + O2CH⁻ + e⁻", "eV": {"ωB97M-V": 8.29, "PBE0-D3(BJ)": 8.57, "r²SCAN-D4": 8.99, "B2GP-PLYP-D3(BJ)": 8.45, "CCSD(T)": 8.46}, "agreement": "They agree on its sign, and span 0.70 eV (8% of ωB97M-V's).", "of_which_eV": {"zero-point": -0.08, "spin–orbit": -0.31}}]}], "notes": ["In ωB97M-V the lowest dissociative ionisation here is e⁻ + Pt(O2CH) → Pt + O2CH⁺ (rearranged) + 2 e⁻, at 10.57 eV. It's the lowest in the other methods too.", "Of the thresholds given, the lowest whose ion keeps its own bonds is e⁻ + Pt(O2CH) → Pt⁺ + O2CH + 2 e⁻, at 11.79 eV.", "In ωB97M-V the lowest dissociative attachment here is e⁻ + Pt(O2CH) → Pt + O2CH⁻, at -0.37 eV. It's the lowest in the other methods too."]}, "structures": [{"species": "Pt(O2CH)", "spin": "doublet", "⟨S²⟩_in_ωB97M-V": 0.77, "spins_relaxed": ["doublet", "quartet"], "starts_relaxed": {"by the learned potential": 30, "by DFT": 10}, "in_ωB97X-D3(BJ)": {"parts": [{"part": "Pt", "count": 1, "Hirshfeld_charge_e": 0.3, "Hirshfeld_spin": 0.82}, {"part": "O2CH", "count": 1, "distances_Å": {"Pt–O": [2.168, 2.168]}, "Hirshfeld_charge_e": -0.3, "Hirshfeld_spin": 0.18}], "angles_degrees": {"O–Pt–O": [61]}, "zero_point_energy_eV": 0.63, "harmonic_wavenumbers_cm⁻¹": "175 338 351 824 1064 1310 1416 1584 3107", "atoms_Å": "Pt 0.000 0.000 0.000; O -1.665 1.389 0.014; C -2.460 0.411 0.013; O -2.026 -0.772 0.008; H -3.542 0.591 0.018"}}, {"species": "Pt(O2CH)⁺", "spin": "singlet", "spins_relaxed": ["singlet", "triplet", "quintet"], "starts_relaxed": {"by the learned potential": 32, "by DFT": 7}, "in_ωB97X-D3(BJ)": {"parts": [{"part": "Pt", "count": 1, "Hirshfeld_charge_e": 0.8}, {"part": "O2CH", "count": 1, "distances_Å": {"Pt–O": [1.968, 1.968]}, "Hirshfeld_charge_e": 0.2}], "angles_degrees": {"O–Pt–O": [65]}, "zero_point_energy_eV": 0.652, "harmonic_wavenumbers_cm⁻¹": "355 431 491 880 1051 1224 1412 1472 3194", "atoms_Å": "Pt 0.000 0.000 0.000; O -1.462 1.318 0.002; C -2.332 0.382 0.005; O -1.806 -0.782 0.004; H -3.409 0.559 0.008"}}, {"species": "Pt(O2CH)⁻", "spin": "singlet", "spins_relaxed": ["singlet", "triplet"], "electronic_energies_of_other_low_spins_over_this_one_eV": {"triplet": {"ωB97M-V": 0.4, "PBE0-D3(BJ)": 0.43, "r²SCAN-D4": 0.36, "B2GP-PLYP-D3(BJ)": 0.59}}, "starts_relaxed": {"by the learned potential": 28, "by DFT": 7}, "in_ωB97X-D3(BJ)": {"parts": [{"part": "Pt", "count": 1, "Hirshfeld_charge_e": -0.42}, {"part": "O2CH", "count": 1, "distances_Å": {"Pt–O": [1.966, 4.018]}, "Hirshfeld_charge_e": -0.58}], "angles_degrees": {"O–Pt–O": [18]}, "zero_point_energy_eV": 0.619, "harmonic_wavenumbers_cm⁻¹": "128 195 369 828 1069 1316 1392 1715 2966", "atoms_Å": "Pt 0.000 0.000 0.000; O -3.025 -2.601 0.480; C -2.305 -1.623 0.325; O -1.014 -1.665 0.250; H -2.744 -0.611 0.238"}}], "notes_on_the_results": {"doubts": ["ωB97M-V is 0.42 eV from CCSD(T) for the anion's vertical detachment energy, so the main value is unsure.", "The spin–orbit shift, which is only rough for a transition metal's ions, is 0.31 eV for e⁻ + Pt(O2CH) → Pt⁺ + O2CH + 2 e⁻ (and over 0.3 eV for 1 more threshold).", "The singlet of Pt lies too close to its triplet to be sure of its spin.", "In ωB97M-V, Pt(O2CH)⁺ at the neutral's structure is a mixture of spins (⟨S²⟩ is 0.43, against 0.00 for a pure singlet), and no energy is corrected for that.", "The run of Pt(O2CH)⁺ at the neutral's structure with spin–orbit coupling didn't converge in its own spin, so its values lack that shift."]}, "run_times": ["search over shapes, conformers and spins, with the learned potential OrbMol-v2 (5 atoms): 20 s on 4 vCPUs (Intel Xeon).", "ωB97X-D3(BJ) relaxations of a neutral species, with its vibrations, and its single points in four functionals and with spin–orbit coupling, and its ions at that structure, its Hartree–Fock orbitals and its dipole in small fields, in PySCF, 3 runs (1 to 5 atoms): 156 to 1,418 s each on 4 vCPUs (AMD EPYC).", "CCSD(T) in a quadruple-zeta basis, in PySCF, 6 runs (5 atoms): 117 to 782 s each on 16 vCPUs (AMD EPYC, Intel Xeon).", "search over the ions' shapes, conformers and spins, with the learned potential OrbMol-v2, 2 runs (4 to 5 atoms): 30 to 32 s each on 4 vCPUs (AMD EPYC).", "ωB97X-D3(BJ) relaxations of a cation, with its vibrations, and its single points in four functionals and with spin–orbit coupling, in PySCF, 3 runs (1 to 5 atoms): 100 to 382 s each on 4 vCPUs (AMD EPYC).", "ωB97X-D3(BJ) relaxations of an anion, with its vibrations, and its single points in four functionals and with spin–orbit coupling, in PySCF, 3 runs (1 to 5 atoms): 104 to 909 s each on 4 vCPUs (AMD EPYC).", "CCSD(T) in a quadruple-zeta basis, in PySCF, 6 runs (1 to 4 atoms): 13 to 94 s each on 4 vCPUs (AMD EPYC).", "a repeat of two charges' ωB97M-V single points, for the orbital between them, in PySCF (5 atoms): 89 s on 4 vCPUs (AMD EPYC)."]}